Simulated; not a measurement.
{"formula": "WMn8Ru3", "space_group": "P3m1", "property": "plasma frequency and Fermi velocity", "method": {"name": "r²SCAN", "program": "The DFT code and BoltzTraP2 26.3.1", "known_error": "In our tests on 28 metals, its plasma frequencies missed the measured ones by 13% in the median and were mostly too high, most of all in the magnets Fe and FeSn, at 1.7 and 2.6 times the measured."}, "notes": ["BoltzTraP2 interpolated the bands from 1330 irreducible k-points. The sums over the Fermi surface are at 300 K, without spin–orbit coupling, averaged over magnetic domains. The plasma frequency is Drude's, unscreened. All electrons are taken to have one mean free path λ, which isn't calculated. Correlations that make electrons heavier are left out.", "These are the figures of the magnetic order that is given, and can change much with that order.", "The remaining notes are on the crystal's structure and ground state.", "A non-collinear magnetic order, of which none was calculated, may be lower.", "r²SCAN can give a metal moments that are too large, or that the real one lacks, and can choose the wrong order."], "caution": "The crystal's structure or ground state is in some doubt; see the notes after the results.", "values": {"plasma_frequency_eV": 1.46, "rms_fermi_velocity_1e5_m_per_s": 1.15, "resistivity_times_mean_free_path_1e-16_ohm_m2": 29.9, "lowest_plasma_frequency_eV": 1.04, "highest_plasma_frequency_eV": 1.63, "resistivity_times_mean_free_path_along_best_axis_1e-16_ohm_m2": 24.5, "resistivity_times_mean_free_path_along_worst_axis_1e-16_ohm_m2": 53.4}, "structure": {"cell": {"a": 4.783, "c": 7.766}, "sites": [["W", "1a", 0, 0, 0], ["Mn", "1b", "1/3", "2/3", 0.0696], ["Mn", "1b", "1/3", "2/3", 0.5704], ["Mn", "3d", 0.1598, 0.8402, 0.321], ["Mn", "3d", 0.5075, 0.4925, 0.8174], ["Ru", "1a", 0, 0, 0.6454], ["Ru", "1c", "2/3", "1/3", 0.1357], ["Ru", "1c", "2/3", "1/3", 0.4989]], "relaxed_in": "r²SCAN", "starting_structure": "a calculated one from the Alexandria database"}, "ground_state": {"method": "r²SCAN", "program": "dft", "energy_above_hull_meV_per_atom": 227, "magnetic_order": "antiferromagnetic"}, "notes_on_the_results": {"notes": ["The plasma frequency is 1.63 eV in the ab plane and 1.04 along c, with a root mean square of 1.46. On their own k-mesh, these sums have 0.79 states per eV and atom at the Fermi level.", "The resistivity times λ is 24.5 × 10⁻¹⁶ Ω m² in the ab plane and 53.4 along c, with a harmonic mean of 29.9.", "The remaining notes are on the crystal's structure and ground state.", "In its magnetic order, a distortion strains the crystal by up to 0.8% and shifts atoms by up to 0.08 Å, which is averaged out in the structure that is given."]}, "run_times": {"this_property": ["r²SCAN single point with band energies, 15 runs (24 atoms, 288 k-points, spin-polarised): from 2.1 min (bands at 72 k-points) to 4.7 min (bands at 160 k-points) on 16 vCPUs (AMD EPYC), summing to 52 min.", "BoltzTraP2, band interpolation and Boltzmann transport, 4 runs (24 atoms, 24 bands): from 6 s (72 irreducible k-points) to 13 s (1,330 irreducible k-points) on 4 vCPUs (AMD EPYC), summing to 33 s.", "Together these used 14 vCPU-hours."]}}